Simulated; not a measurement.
{"formula": "Ba2MgSi2O7", "space_group": "C2/c", "property": "effective masses", "method": {"name": "r²SCAN without spin–orbit coupling or phonons, as the bare bands' conductivity masses, averaged over each edge's carriers at 300 K", "program": "The DFT code and BoltzTraP2 26.3.1", "known_error": "We have no test on bands as narrow as its holes', whose masses depend strongly on the functional, and whose real carriers often hop as small polarons, while in our tests the electrons' masses of 12 semiconductors were 8% off HSE06's."}, "notes": ["A carrier's mass is the harmonic mean over directions.", "The distance to the next band is the least at one k-point, among the states within 0.1 eV of the edge.", "Coordinates of k are in the reciprocal axes of the conventional cell.", "The remaining notes are on the crystal's structure and ground state.", "The gap in r²SCAN is typically 20 to 30% too narrow, by our tests."], "values": {"electron_mass_mₑ": 0.48, "electron_masses_by_direction_mₑ": {"along b": 0.42, "at 14° from c": 0.49, "at 14° from the normal to the bc plane": 0.52}, "electron_density_of_states_mass_mₑ": 0.47, "effective_density_of_conduction_states_at_300_K_per_cm3": 8e+18, "conduction_bottom_at": "Γ", "distance_to_the_next_conduction_band_eV": 0.73, "hole_mass_mₑ": 5.1, "hole_masses_by_direction_mₑ": {"at 14° from the normal to the bc plane": 2.7, "along b": 6.0, "at 14° from c": 18}, "hole_density_of_states_mass_mₑ": 6.4, "effective_density_of_valence_states_at_300_K_per_cm3": 4.1e+20, "valence_top_at": "zone-boundary point k = (0, 1, 0)", "distance_to_the_next_valence_band_eV": 0.0}, "structure": {"cell": {"a": 8.429, "b": 10.739, "c": 8.463, "beta": 110.77}, "sites": [["Ba", "8f", 0.2264, 0.0437, 0.4742], ["Mg", "4e", 0, 0.7417, 0.25], ["Si", "8f", 0.1145, 0.2835, 0.1367], ["O", "4e", 0, 0.3343, 0.25], ["O", "8f", 0.0291, 0.3523, 0.9551], ["O", "8f", 0.1105, 0.1337, 0.132], ["O", "8f", 0.1983, 0.1567, 0.7673]], "relaxed_in": "r²SCAN", "starting_structure": "a calculated one from the Materials Project"}, "ground_state": {"method": "r²SCAN", "program": "dft", "energy_above_hull_meV_per_atom": 0, "magnetic_order": "none"}, "run_times": {"this_property": ["r²SCAN single point with band energies, 6 runs (24 atoms, 30 k-points): from 10 s (bands at 56 k-points) to 39 s (bands at 320 k-points) on 16 vCPUs, summing to 2.6 min.", "BoltzTraP2, band interpolation and Boltzmann transport (24 atoms, 9 bands, 569 irreducible k-points): 18 s on 4 vCPUs (AMD EPYC).", "Together these used 43 vCPU-minutes."]}}